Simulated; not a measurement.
{"formula": "GaZr2(PO4)3", "space_group": "R-3c", "property": "electronic permittivity and Born charges", "method": {"name": "HSE06 perturbation theory, with the ions held, on the structure from r²SCAN", "program": "dft", "known_error": "In our tests of HSE06 on 19 crystals without moments, the electronic permittivity was typically 2% from the measured one, and at worst 35% too low."}, "notes": ["The indices and the reflectance, at normal incidence, hold well below the gap and above the vibrations, and the polarisability is by Clausius and Mossotti's relation. A single permittivity is a mean over directions, and the single index and the reflectance follow from the mean electronic permittivity. The principal indices are listed lowest first, and the birefringence is their spread.", "Tensors have x along a and y in the plane of a and b, and a Born tensor is that of the atom at its site's listed position, with a row for each direction of the field. An element's sites are numbered in the structure's order.", "The remaining notes are on the crystal's structure and ground state.", "The gap in r²SCAN is typically 20 to 30% too narrow, by our tests."], "caution": "Some of these results are doubtful; see the notes after them.", "structure": {"cell": {"a": 8.8, "c": 23.79}, "sites": [["Ga", "6b", 0, 0, 0], ["Zr", "12c", 0, 0, 0.1486], ["P", "18e", 0.2879, 0, 0.25], ["O", "36f", 0.0255, 0.1977, 0.906], ["O", "36f", 0.0357, 0.2077, 0.1981]], "relaxed_in": "r²SCAN", "starting_structure": "a calculated one from the Materials Project"}, "values": {"electronic_permittivity": 2.98, "refractive_index": 1.73, "principal_refractive_indices": [1.707, 1.707, 1.763], "birefringence": 0.056, "reflectance_below_the_gap": 0.071, "electronic_polarisability_Å3_per_formula_unit": 25.2, "electronic_permittivity_tensor": [[2.91, 0, 0], [0, 2.91, 0], [0, 0, 3.11]], "born_charges_e": [{"site": "Ga", "mean": 1.8, "tensor": [[1.33, 0.02, 0], [-0.02, 1.33, 0], [0, 0, 2.74]]}, {"site": "Zr", "mean": 5.62, "tensor": [[5.38, -0.18, 0], [0.18, 5.38, 0], [0, 0, 6.11]]}, {"site": "P", "mean": 4.38, "tensor": [[4.71, 0, 0], [0, 4.41, -0.37], [0, -0.36, 4.02]]}, {"site": "O1", "mean": -2.25, "tensor": [[-1.45, 0.89, 0.32], [0.94, -3.27, -0.71], [0.36, -0.76, -2.02]]}, {"site": "O2", "mean": -2.12, "tensor": [[-1.53, 0.67, 0.72], [0.62, -2.34, -1.19], [0.7, -1.19, -2.48]]}]}, "ground_state": {"method": "r²SCAN", "program": "dft", "energy_above_hull_meV_per_atom": 44, "magnetic_order": "none"}, "notes_on_the_results": {"notes": ["The structure's stability wasn't tested in HSE06. In r²SCAN a vibration at Γ is imaginary, at 57i cm⁻¹."]}, "run_times": {"this_property": ["HSE06 single point (36 atoms, 9 k-points): 24 s on 16 vCPUs (AMD EPYC).", "HSE06 DFPT permittivity and Born charges with their ground state (36 atoms, 9 k-points): 4.8 min on 32 vCPUs (AMD EPYC).", "Together these used 2.7 vCPU-hours."]}}